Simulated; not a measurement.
{"formula": "Gd2MgGe2", "space_group": "P4/mbm", "property": "relaxed structure and formation energy", "method": {"name": "r²SCAN", "program": "dft", "known_error": "On alloys and other crystals with few anions or none in our tests, it missed measured formation enthalpies by 0.05 eV per atom and volumes by 1.5% on average. Its competing phases and elements may have used one too. Put on one zero, their energies agreed within 0.13 meV per atom in nine of ten, but about one magnetic run in fifty ended in another state."}, "notes": ["A learned potential took the relaxation's first steps, and DFT finished it. No distortion of lower symmetry was looked for, except any that an order of spins or orbitals brings, so the crystal may be unstable against one.", "The hull is built from a list of measured and predicted phases of these elements, in the same method. Most of those were relaxed by a learned potential and then loosely by DFT, which in a few left the potential's cell as it was.", "The states at the Fermi level are averaged over about 0.1 eV.", "The formation energy is relative to ferromagnetic hcp Gd, hcp Mg and diamond Ge.", "Our list of phases has no other structure of this formula, so none was compared.", "r²SCAN can choose the wrong magnetic order in a metal."], "structure": {"cell": {"a": 7.302, "c": 4.304}, "sites": [["Gd", "4g", 0.1773, 0.6773, 0], ["Mg", "2b", 0, 0, 0.5], ["Ge", "4h", 0.3777, 0.8777, 0.5]], "relaxed_in": "r²SCAN", "before_relaxation": {"source": "a measured one from the Crystallography Open Database", "space_group": "P4/mbm", "cell": {"a": 7.291, "c": 4.283}, "sites": [["Gd", "4g", 0.1775, 0.6775, 0], ["Mg", "2b", 0, 0, 0.5], ["Ge", "4h", 0.3776, 0.8776, 0.5]]}}, "values": {"formation_energy_eV_per_atom": -0.836, "energy_above_hull_meV_per_atom": 0, "cohesive_energy_eV_per_atom": 4.34, "band_gap_eV": 0.0, "states_at_fermi_level_per_eV_per_atom": 0.21, "unenhanced_sommerfeld_coefficient_mJ_per_K2_per_mol_of_atoms": 0.48, "density_g_per_cm3": 7.01, "volume_Å3_per_atom": 22.95, "magnetic_order": "antiferromagnetic", "kind_of_order_is_decided_in_this_method": true, "net_moment_μB_per_formula_unit": 0.0, "dimensions_of_bonding": 3, "is_polar": false, "nearest_neighbours_Å": {"Ge–Ge": 2.53, "Mg–Ge": 2.9, "Gd–Ge": 2.99}, "neighbours": {"Gd": "6 Ge (2 at 2.99 and 4 at 3.09 Å), 4 Mg at 3.44 Å and 5 Gd (1 at 3.66 and 4 at 3.80 Å)", "Mg": "4 Ge at 2.90 Å and 8 Gd at 3.44 Å", "Ge": "1 Ge at 2.53 Å, 2 Mg at 2.90 Å and 6 Gd (2 at 2.99 and 4 at 3.09 Å)"}, "lowest_mixture_of_other_formulas": [{"formula": "Gd4MgGe4", "space_group": "Pnma", "share_of_atoms": 0.6, "formation_energy_eV_per_atom": -0.879, "structure_is_by_analogy": true}, {"formula": "GdMgGe", "space_group": "I4/mmm", "share_of_atoms": 0.4, "formation_energy_eV_per_atom": -0.72, "structure_is_by_analogy": true}], "energy_above_that_mixture_meV_per_atom": -20}, "measured": ["Measured at an unlisted temperature: a = 7.291 Å and c = 4.283 Å (Choe et al., Journal of Alloys and Compounds 329, 121, 2001; COD 1525780). The relaxed volume is 0.8% larger. In the measured cell, the relaxed fractional coordinates put every atom within 0.01 Å of its measured place.", "The measured magnetic order is antiferromagnetic (quoted by Susilo et al., 2013).", "A real order can be non-collinear, or repeat over a longer distance than any of the few arrangements that are calculated.", "Measured: volume 22.77 Å³/atom (diffraction)."], "notes_on_the_results": {"notes": ["The relaxed crystal is itself among the listed phases, one from the Materials Project, and the Materials Project or the COD lists a sample in its space group.", "Its electrons could fill whole bands, but these overlap the next by at least 0.70 eV."]}, "run_times": {"relaxation_and_ground_state": ["r²SCAN single point, 5 runs (10 atoms, spin-polarised): from 20 s (48 k-points) to 37 s (192 k-points, light settings) on 4 vCPUs (AMD EPYC), summing to 2.7 min.", "r²SCAN single point, 10 runs (spin-polarised): from 11 s (20 atoms, 96 k-points, light settings) to 32 s (20 atoms, 192 k-points) on 16 vCPUs (AMD EPYC), summing to 2.8 min.", "r²SCAN relaxation, 2 runs (spin-polarised, 4 steps): 16 s (10 atoms, 160 k-points) and 31 s (20 atoms, 80 k-points) on 16 vCPUs (AMD EPYC).", "r²SCAN single point with band energies (20 atoms, 192 k-points, bands at 120 k-points, spin-polarised): 76 s on 16 vCPUs (AMD EPYC).", "Together these used 88 vCPU-minutes."]}}